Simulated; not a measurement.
{"formula": "Sc8Au2C3N3", "space_group": "P-3m1", "property": "orbital make-up of the electronic states", "method": {"name": "r²SCAN, with Löwdin's projections of the states", "program": "our DFT code", "known_error": "In our tests on 61 crystals, our DFT code and VASP agreed within 0.05 eV on a centre and 1 point on a share nine times in ten, but another choice of orbitals often changes a share by 10 to 60% of itself, and typically moves a centre by 0.1 eV, or by 0.3 for an early metal's d and 0.7 for a metal's p."}, "notes": ["Our DFT code projects the states on free atoms' orbitals, made orthogonal by Löwdin's method, and our own script averages over energy, so counts and shares are approximate.", "A shell's centre is the mean energy of the middle 80% of its filled states, over all its element's atoms, and its marks are the means around their 10% and 90% points. Its count includes its share of the bonds, so a formally empty shell has one too.", "What a shell has below the lowest energy that is counted, as in the 2s bands of N, O and F, is left out, so its count can be short.", "Energies are from the Fermi level, and states are counted down to −12 eV. A shell may have gaps between its marks, so its centre is a mean and needn't be a level. Weight in a distant band can pull a mark far out, and the centre too.", "Densities of states are of both spins, and are converged to about 5%, except beside narrow peaks and in dips. Those at the Fermi level are averaged over about 0.1 eV, so beside a steep edge they take in its tail.", "The rest of the states lies in shells that aren't named, such as most elements' outer s, or in no orbital, as between the atoms. Most metals' empty p shells aren't projected on, so their neighbours' counts and shares take in part of that weight.", "The d shell of Sc is wide enough to take in part of the neighbours' states, so its weight in the filled states and at the Fermi level can be too high.", "These states are calculated without spin–orbit coupling, which would split Au 5d."], "structure": {"cell": {"a": 3.285, "c": 24.284}, "sites": [["Sc", "2c", 0, 0, 0.161], ["Sc", "2c", 0, 0, 0.3466], ["Sc", "2d", "1/3", "2/3", 0.0553], ["Sc", "2d", "1/3", "2/3", 0.449], ["Au", "2d", "1/3", "2/3", 0.2584], ["C", "1a", 0, 0, 0], ["C", "2d", "1/3", "2/3", 0.8825], ["N", "1b", 0, 0, 0.5], ["N", "2d", "1/3", "2/3", 0.6082]], "relaxed_in": "r²SCAN", "starting_structure": "a calculated one from the Open Quantum Materials Database"}, "values": {"filled_shells": {"Sc 3d": {"electrons_per_atom": 1.7, "centre_eV": -2.72, "lower_mark_eV": -6.6, "upper_mark_eV": -0.5}, "Au 5d": {"electrons_per_atom": 9.7, "centre_eV": -5.05, "lower_mark_eV": -5.8, "upper_mark_eV": -3.8}, "C 2p": {"electrons_per_atom": 3.4, "centre_eV": -1.53, "lower_mark_eV": -2.9, "upper_mark_eV": -0.6}, "N 2p": {"electrons_per_atom": 4.3, "centre_eV": -4.04, "lower_mark_eV": -5.4, "upper_mark_eV": -3.1}}, "states_at_the_fermi_level_per_eV_per_atom": 0.46, "mean_states_per_eV_per_atom_in_ranges_from_the_fermi_level": {"−1.5 to 0 eV": 0.5, "−0.3 to 0 eV": 0.31, "0 to 0.3 eV": 0.6, "0 to 1.5 eV": 0.41}, "shares_at_the_fermi_level_percent": {"Sc 3d": 59, "C 2p": 21, "N 2p": 2, "Au 5d": 2, "the rest": 17}, "states_at_the_fermi_level_per_eV_per_atom_of_its_element": {"Sc 3d": 0.55, "Au 5d": 0.061, "C 2p": 0.52, "N 2p": 0.048}}, "ground_state": {"method": "r²SCAN", "program": "our DFT code", "energy_above_hull_meV_per_atom": 114, "magnetic_order": "none"}, "notes_on_the_results": {"notes": ["Within 1.5 eV of the Fermi level the density of states, per eV and atom and averaged over about 0.1 eV, is highest (0.70) at −1.05 eV. It stays above half of that from −1.58 to −0.58 eV, which reaches beyond those 1.5 eV. Within 1.5 eV of the Fermi level it is lowest (0.22) at −0.35 eV."]}, "run_times": {"this_property": ["Our DFT code, r²SCAN single point with density of states (16 atoms, 432 k-points, 1,587-point k-mesh for the density of states): 31 s on 16 vCPUs (Intel Xeon)."]}}